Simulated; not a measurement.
{"formula": "BaAg2TiS4", "space_group": "I222", "property": "Raman spectrum", "method": {"name": "harmonic modes at Γ, from force constants, Born charges and Raman tensors by perturbation theory in r²SCAN, with Placzek's formula for a powder's areas at 532 nm and 300 K, off resonance", "program": "The DFT code, with our own scripts for the modes, their symmetries and their areas", "known_error": "In our tests on 40 insulators, half of 110 measured Raman lines were met within 1.4%, and nine in ten within 7%."}, "notes": ["Strongest means of largest area. Widths aren't calculated, and a narrow line may stand taller.", "Only a few kinds of bond are examined in naming a mode's motion, so it may also stretch others.", "Stability away from Γ wasn't calculated.", "The remaining notes are on the crystal's structure and ground state.", "r²SCAN puts Cu's and Ag's filled d levels too high, so such a compound's gap is typically 0.6 to 1.1 eV too narrow, and can close."], "caution": "Some of these results are doubtful; see the notes after them.", "values": {"lines_allowed_by_symmetry": 21, "strongest_line_cm-1": null, "strongest_line_percent_of_area": null, "strongest_line_efficiency_1e-9_per_cm_per_sr": null, "total_efficiency_1e-9_per_cm_per_sr": null, "lines": [{"frequency_cm-1": 40, "symmetry": "B3", "area_percent_of_strongest": null, "kinetic_energy_and_motion": "Ag 74%, Ba 20%"}, {"frequency_cm-1": 48, "symmetry": "B1", "area_percent_of_strongest": null, "kinetic_energy_and_motion": "Ag 59%, Ba 24%"}, {"frequency_cm-1": 51, "symmetry": "B2", "area_percent_of_strongest": null, "kinetic_energy_and_motion": "Ag 79%"}, {"frequency_cm-1": 56, "symmetry": "B3", "area_percent_of_strongest": null, "kinetic_energy_and_motion": "Ba 38%, Ag 38%, S 20%"}, {"frequency_cm-1": 69, "symmetry": "B2", "area_percent_of_strongest": null, "kinetic_energy_and_motion": "Ba 53%, Ag 27%, S 19%"}, {"frequency_cm-1": 71, "symmetry": "A", "area_percent_of_strongest": null, "kinetic_energy_and_motion": "Ag 100%"}, {"frequency_cm-1": 108, "symmetry": "B2", "area_percent_of_strongest": null, "kinetic_energy_and_motion": "S 32%, Ag 32%, Ti 29%"}, {"frequency_cm-1": 114, "symmetry": "B1", "area_percent_of_strongest": null, "kinetic_energy_and_motion": "Ba 50%, S 36%"}, {"frequency_cm-1": 128, "symmetry": "B3", "area_percent_of_strongest": null, "kinetic_energy_and_motion": "S 53%, Ti 23%"}, {"frequency_cm-1": 141, "symmetry": "B3", "area_percent_of_strongest": null, "kinetic_energy_and_motion": "S 67%, Ti 17%"}, {"frequency_cm-1": 145, "symmetry": "B2", "area_percent_of_strongest": null, "kinetic_energy_and_motion": "S 88%"}, {"frequency_cm-1": 159, "symmetry": "A", "area_percent_of_strongest": null, "kinetic_energy_and_motion": "S 100%"}, {"frequency_cm-1": 197, "symmetry": "B1", "area_percent_of_strongest": null, "kinetic_energy_and_motion": "S 82%, Ti 17%"}, {"frequency_cm-1": 221, "symmetry": "A", "area_percent_of_strongest": null, "kinetic_energy_and_motion": "S 100%"}, {"frequency_cm-1": 244, "symmetry": "B1", "area_percent_of_strongest": null, "kinetic_energy_and_motion": "S 99%"}, {"frequency_cm-1": 269, "symmetry": "B3", "area_percent_of_strongest": null, "kinetic_energy_and_motion": "S 76%, Ag 23%"}, {"frequency_cm-1": 278, "symmetry": "B2", "area_percent_of_strongest": null, "kinetic_energy_and_motion": "S 75%, Ag 21%"}, {"frequency_cm-1": 363, "symmetry": "A", "area_percent_of_strongest": null, "kinetic_energy_and_motion": "S 100%; stretches Ti–S"}, {"frequency_cm-1": 392, "symmetry": "B1", "area_percent_of_strongest": null, "kinetic_energy_and_motion": "Ti 54%, S 46%; stretches Ti–S"}, {"frequency_cm-1": 398, "symmetry": "B3", "area_percent_of_strongest": null, "kinetic_energy_and_motion": "S 56%, Ti 44%; stretches Ti–S"}, {"frequency_cm-1": 409, "symmetry": "B2", "area_percent_of_strongest": null, "kinetic_energy_and_motion": "Ti 52%, S 48%; stretches Ti–S"}], "optical_modes_by_where_symmetry_allows_them": {"Raman": "4A", "Raman and infrared": "5B1 + 6B2 + 6B3"}, "mean_electronic_permittivity": 7.19}, "structure": {"cell": {"a": 6.551, "b": 7.21, "c": 8.194}, "sites": [["Ag", "4i", 0, 0, 0.3199], ["Ba", "2b", 0.5, 0, 0], ["Ti", "2d", 0, 0.5, 0], ["S", "8k", 0.1892, 0.3102, 0.837]], "relaxed_in": "r²SCAN", "starting_structure": "a calculated one from the Alexandria database"}, "ground_state": {"method": "r²SCAN", "program": "dft", "energy_above_hull_meV_per_atom": 2, "magnetic_order": "none"}, "notes_on_the_results": {"notes": ["In r²SCAN the least direct gap is only 0.59 eV, under our limit of 0.7 eV, below which a response of third order depends strongly on the gap, and may not be converged. So the lines' areas are unsettled, and nothing that rests on them counts as a value.", "Its lines under 50 cm⁻¹ aren't counted among the strongest, in the shares or in the efficiencies. They lie close to the laser's own line, and their areas go nearly as the inverse square of an unsure frequency. As calculated, and in percent of the strongest line above 50 cm⁻¹, those areas are 35 at 40 and 6 at 48 cm⁻¹.", "By the unsettled areas, the line of largest area above 50 cm⁻¹, at 363 cm⁻¹ and of symmetry A, has an efficiency of 10892 × 10⁻⁹ per cm and steradian, and 56% of the area of all the transverse lines above 50 cm⁻¹. Together, they have 19525 × 10⁻⁹ per cm and steradian.", "In the vibration at 363 cm⁻¹, with the largest move of an atom taken as 0.1 Å, the first-order changes of length include +0.10 Å for Ti–S (2.28 Å long), −0.05 to −0.02 Å for Ag–S (2.46 to 2.86 Å long, and changing most at 2.86) and −0.05 to 0.00 Å for Ba–S (3.31 to 3.32 Å long).", "With a least direct gap of only 0.59 eV in r²SCAN, the Raman strengths are rough, and in our test a gap of 1.2 eV gave ZnO the wrong strongest line. They grow fast as a gap narrows, so any error in the gap shows in them, and a laser of 2.33 eV that is near the real gap, or above it, gives other strengths, by resonance.", "Polar modes are given at their transverse frequencies, with only the Raman area that is scattered within about 15 cm⁻¹ of those. Their longitudinal and oblique waves scatter at other frequencies, up to 440 cm⁻¹, and are left out of the lines, the total and the shares."]}, "run_times": {"this_property": ["r²SCAN DFPT Γ-point phonons, permittivity and Born charges with their ground state (8 atoms, 6×6×6 k-mesh, further k-points of its own for the field's response): 95 s on 16 vCPUs (AMD EPYC).", "r²SCAN DFPT Raman tensors and χ⁽²⁾ with their ground state (8 atoms, 4×4×4 k-mesh, 7×7×7 k-mesh for the density and further k-points of its own for the field's response): 3.0 min on 16 vCPUs (AMD EPYC).", "Together these used 73 vCPU-minutes."]}}